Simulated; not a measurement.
{"compound": "Ca(C13H22N)2", "formula": "C26H44CaN2", "g_per_mol": 424.7, "ligands_with_charges_guessed_from_their_bond_lengths": {"C13H22N": "Cc1c(C)c(CCN(C)C)[c-](C)c1C, bound by 5 C and 1 N in the start"}, "crystal": "This packing is hypothetical. The start is the measured structure of Ba(C13H22N)2 (at 193 K, Hatanpää et al., 2004, doi:10.1039/b400235k; COD 7014041), with its Ba replaced by Ca. A real crystal of the compound, if there is one, may pack or join in another way, which would probably make it less volatile. As it's used here, it's in R-3c and is made of molecules, with 6 C26H44CaN2 in a primitive cell.", "method": "Plane-wave PAW DFT in VASP 6.6.1, at 520 eV, without spin–orbit coupling. rev-vdW-DF2 relaxed the crystal, with its cell and in its starting symmetry unless a mode at Γ proved clearly unstable, and the free molecule. r²SCAN-D4, r²SCAN+rVV10 and, in all but the dearest crystals, PBE0-D4 are single points on those structures. The compound is taken to stay this crystal and to evaporate whole: melting, other crystal forms, the loss of a ligand and decomposition weren't calculated, so a value doesn't show that it can be sublimed. Each molecule is in a cube that keeps it over 9 Å from its images, with a dipole correction. The crystal's k-mesh is 1×1×1 for its energies, in a primitive cell of 17.1×17.1×17.5 Å, and repeats over at least 10.5 Å for its relaxation. PBE0's exact exchange is cut off at 7 Å in both phases. No larger or smaller molecule was tried in the vapour. Its vibrations weren't calculated, so it has no vapour pressure, and the crystal's stability is untested.", "known_errors": ["In a check against measurements, rev-vdW-DF2 met our marks for enthalpies and temperatures, but missed our mark for changes between like compounds. They're mostly halides, carbonyls, cyclopentadienyls and β-diketonates, with no amide or alkoxide. Some vibrations, single points and gases' shapes were redone after its first scores.", "On 69 measured crystals the enthalpy's mean error was 13% in rev-vdW-DF2, 13% in r²SCAN-D4, 19% in r²SCAN+rVV10 and 11% in PBE0-D4, with biases of +8%, +3%, +17% and +3%. Part of that is the measurements', as two of one compound differ by 13% on average, in the 39 that have several. In rev-vdW-DF2 the change between 92 like pairs was off by 14 kJ/mol (81% of its mean size), with the right sign in 40 of the 53 changes of 10 kJ/mol or more.", "On 29, the kelvins at which a measured pressure is reached were off by 8%, 12%, 8% and 12%, in that order of methods, and the pressures by a mean 1.0, 1.6, 1.0 and 1.7 powers of ten. For the 16 metal-organics, hypothetical packings included, log10 of the calculated pressure over the measured one averaged +1.2, +1.9, +0.1 and +2.4, and 9 M(acac)3's entropies of sublimation were 12 to 20% too high, which r²SCAN+rVV10's high enthalpies offset.", "Hypothetical packings were off by 24% in 25 enthalpies and 15% in 6 temperatures, in rev-vdW-DF2. The worst temperature, ZrBr4's, was off by -44%.", "A second DFT program, our DFT code, repeated 44 early crystals' static energies on the same structures. It differed by a mean 1.5% in r²SCAN+rVV10, but was always lower in rev-vdW-DF2: by 4 to 7% for compounds with carbon, and by up to 18% for halides.", "In small crystals, 680 eV (six tested) or finer grids (five) moved the static energies by 0.6% at most. Another 3 Å on the least vacuum and the mesh's least repeat (eleven) moved them by up to 0.3%, or 2% in SbI3. A larger cell for the vibrations moved six crystals' entropies by up to 1.6%, and their lowest optical modes by up to 7%, but in 39 whose first cell had forces of over 0.04 eV/Å it moved the entropy by up to 6%, and in 17 of those a low mode by 10 to 58%. ", "For a random 30 early molecules of over 35 atoms, a longer search of the gas's shapes, from another seed, gained at most 0.6 kJ/mol (0.3% of the static energy). "], "spin": {"net_unpaired_electrons": "0", "about": "No other spin of the crystal's own molecule was calculated."}, "sublimation": [{"change": "Ca(C13H22N)2, crystal → Ca(C13H22N)2, gas", "static_energy_kJ_per_mol": {"rev-vdW-DF2": 157.5, "r²SCAN-D4": 136.4, "r²SCAN+rVV10": 164.4, "PBE0-D4": 118.2, "range": "46.2 kJ/mol, 32% of their mean size"}, "enthalpy_at_298_K_kJ_per_mol_guessed_as_2RT_less": {"rev-vdW-DF2": 152.6, "r²SCAN-D4": 131.4, "r²SCAN+rVV10": 159.5, "PBE0-D4": 113.2, "range": "46.3 kJ/mol, 33% of their mean size"}}], "parts_of_the_first_static_energy_kJ_per_mol": {"parting_the_rigid_molecules_in_rev-vdW-DF2": 161.6, "their_relaxing_in_the_gas_in_rev-vdW-DF2": -4.1, "the_D4_term_of_r²SCAN-D4": 85.9, "the_D4_term_of_PBE0-D4": 129.8}, "in_rev-vdW-DF2": {"mean_bonds_Å": {"relaxed_crystal": {"Ca–C": 2.712, "Ca–N": 2.705}, "gas": {"Ca–C": 2.707, "Ca–N": 2.734}}, "crystal": {"density_g_per_cm3": 1.157, "short_contacts_between_molecules_Å": {"C···H": 2.71, "C···C": 3.36, "H···H": 2.31}, "space_group": "R-3c", "hall_symbol": "-R 3 2\"c", "cell_Å_and_degrees": [17.119, 17.119, 43.246, 90.0, 90.0, 120.0], "fractional_sites": "Ca 0.6667 0.9823 0.0833; N 0.5719 0.8384 0.0459; C 0.7670 0.2329 0.0653; C 0.9090 0.1743 0.0751; C 0.6099 0.0887 0.0207; C 0.8534 0.9981 0.0323; C 0.6623 0.9422 0.0023; C 0.4780 0.7759 0.0550; C 0.6204 0.7875 0.0444; C 0.5693 0.8736 0.0148; C 0.7560 0.1453 0.0539; C 0.8223 0.1190 0.0579; C 0.6890 0.0834 0.0332; C 0.7974 0.0413 0.0391; C 0.7147 0.0192 0.0241; H 0.8327 0.2898 0.0577; H 0.7658 0.2375 0.0907; H 0.7142 0.2456 0.0563; H 0.9004 0.1747 0.1005; H 0.9428 0.2459 0.0678; H 0.9569 0.1502 0.0709; H 0.2606 0.3957 0.3301; H 0.6238 0.1590 0.0199; H 0.5469 0.0501 0.0342; H 0.8624 0.9948 0.0072; H 0.8245 0.9281 0.0408; H 0.9214 0.0369 0.0424; H 0.3672 0.2415 0.3295; H 0.3169 0.3000 0.3133; H 0.4443 0.7201 0.0380; H 0.4403 0.8122 0.0561; H 0.4758 0.7466 0.0778; H 0.5932 0.7365 0.0256; H 0.6132 0.7531 0.0665; H 0.6924 0.8329 0.0396; H 0.5272 0.9054 0.0169; H 0.2014 0.1493 0.3318"}, "gas": {"Ca(C13H22N)2": {"search": "The learned potential OrbMol-v2 relaxed 24 shaken starts, with any groups turned, and no other isomer tried. DFT relaxed the shape that it has in the crystal's start, and the potential's lowest. They ended within 0.3 kJ/mol.", "ligand_atoms_at_bonding_distance": "Ca has 10 C and 2 N", "dipole_D": 4.63, "structure_Å": "Ca 0.022 -0.066 0.008; N 1.484 -1.615 -1.706; N -0.340 -1.740 2.139; C 0.171 3.697 0.661; C 1.306 2.022 2.987; C -2.311 2.575 -1.471; C -2.023 0.081 -3.258; C 1.358 2.555 -2.122; C 3.432 -0.088 1.769; C -2.782 1.621 1.583; C -2.536 -2.537 -1.430; C 3.269 0.146 -1.411; C -2.796 -1.535 1.591; C 0.691 -2.293 -2.742; C 2.233 -2.632 -0.955; C 0.619 -1.546 3.237; C -0.265 -3.141 1.700; C 2.423 -0.686 -2.379; C -1.698 -1.441 2.653; C 0.978 2.447 0.467; C 1.520 1.681 1.540; C -2.214 1.177 -0.935; C -2.100 0.020 -1.760; C 1.550 1.974 -0.748; C 2.443 0.739 0.994; C -2.479 0.748 0.397; C -2.309 -1.132 -0.944; C 2.448 0.916 -0.420; C -2.530 -0.677 0.390; H 0.776 4.475 1.165; H -0.721 3.541 1.288; H -0.171 4.119 -0.293; H 0.242 1.985 3.288; H 1.649 3.050 3.209; H 1.860 1.351 3.660; H -3.220 2.692 -2.090; H -1.459 2.850 -2.113; H -2.367 3.322 -0.667; H -2.897 0.610 -3.681; H -2.007 -0.920 -3.716; H -1.132 0.624 -3.625; H 2.306 2.558 -2.686; H 1.013 3.599 -2.068; H 0.621 2.013 -2.745; H 4.468 0.233 1.559; H 3.396 -1.172 1.552; H 3.283 0.019 2.853; H -3.581 1.181 2.204; H -3.132 2.616 1.266; H -1.918 1.792 2.254; H -3.569 -2.867 -1.219; H -2.399 -2.612 -2.519; H -1.873 -3.295 -0.976; H 3.995 -0.501 -0.890; H 3.880 0.828 -2.036; H -2.942 -2.585 1.288; H -3.740 -1.238 2.089; H 1.344 -2.862 -3.438; H 0.124 -1.552 -3.320; H -0.015 -2.992 -2.276; H 2.985 -3.136 -1.601; H 1.538 -3.396 -0.583; H 2.755 -2.179 -0.102; H 1.637 -1.762 2.890; H 0.388 -2.216 4.093; H 0.578 -0.506 3.585; H -0.609 -3.832 2.500; H 0.777 -3.392 1.459; H -0.885 -3.303 0.810; H 1.813 -0.012 -3.003; H 3.079 -1.266 -3.068; H -1.667 -0.417 3.059; H -1.923 -2.124 3.505"}}}, "run_times": ["r²SCAN single point on a molecule, to choose its spin, in VASP (73 atoms): 66 s on 32 vCPUs (Intel Xeon).", "rev-vdW-DF2 relaxation of a crystal and its cell in VASP (438 atoms): 6,589 s on 32 vCPUs (AMD EPYC).", "single points on a crystal, up to r²SCAN+rVV10, in VASP (438 atoms): 1,839 s on 32 vCPUs (AMD EPYC).", "single points on a crystal, up to PBE0, in VASP (438 atoms): 3,854 s on 32 vCPUs (Intel Xeon).", "rev-vdW-DF2 single point on a molecule in its crystal's shape, in VASP (73 atoms): 159 s on 32 vCPUs (AMD EPYC).", "a search of a molecule's shapes, with the learned potential OrbMol-v2 (73 atoms): 264 s on 8 vCPUs (Intel Xeon).", "rev-vdW-DF2 relaxation of a molecule in VASP, 2 runs (73 atoms): 1,180 to 1,294 s each on 32 vCPUs (AMD EPYC, Intel Xeon).", "single points on a molecule, up to r²SCAN+rVV10, in VASP (73 atoms): 586 s on 32 vCPUs (AMD EPYC).", "single points on a molecule, up to PBE0, in VASP (73 atoms): 236 s on 32 vCPUs (Intel Xeon)."]}